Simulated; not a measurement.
{"fragment": "CH3C(C)CH3", "formula": "C4H6", "face": "Ni(111)", "about": "Part of a network of reactions for the thermal atomic layer deposition of Ni on itself. The slab was cut from the crystal at rev-vdW-DF2's lattice (a = 3.497 Å), and is 6.1 Å thick, with its lowest 50% of atoms held. It's a magnet in rev-vdW-DF2, with up to 0.7 μB on an atom, and the learned potentials that proposed its structures take no spin. In rev-vdW-DF2's tests of this slab with Cl, CO and an adatom, a finer k-mesh than the energies' moved an energy of adsorption by up to 0.01 eV (0.8%), a wider cell (where the site was the same) by 0.007 eV (0.4%), and more held layers by 0.01 eV (0.6%), where the percentages are of those energies' mean size. r²SCAN+rVV10 makes the clean slab a stronger magnet than rev-vdW-DF2 does (0.81 μB an atom against 0.65), and can stand apart on it: counted from CH₄ and H₂, it puts a C atom 0.48 eV higher, against at most 0.13 on the pure metals without spin.", "method": "Plane-wave PAW DFT. rev-vdW-DF2 made the structures and vibrations, from starts that learned potentials proposed, and r²SCAN+rVV10, optB88-vdW and RPBE are single points on those structures. optB88-vdW is close kin to rev-vdW-DF2, so their agreement shows little, and RPBE has no dispersion, so it binds large fragments too weakly. A star marks what is adsorbed. Each fragment is alone in its cell on a clean face, where a film that grows is crowded and rough. Energies are electronic, with no zero-point energy unless they say so. The slab is Ni64, with its lowest 32 atoms held, in a cell of 0.85 nm² by 22.5 Å, with a dipole correction. Its k-mesh is 2×2 shifted for structures and 3×3 shifted for energies, which are extrapolated from a Gaussian smearing of 0.2 eV. Each energy had a search for lower electronic states. rev-vdW-DF2's also tested for a magnet, and the other methods have spin only where it found one. Free molecules and solids were relaxed in rev-vdW-DF2 too, in cells and meshes of their own, and each method has one cutoff for them and the slab. Atoms count as bonded within 1.22 times the sum of their covalent radii plus 0.1 Å, and hollows of different stacking aren't told apart. Wavenumbers are with the slab held still, so by the reduced mass the stretch of a bond to one of its atoms is too low, by up to about half where that atom is much the lighter.", "search": "The learned potential PET-MAD relaxed 112 starts, which were made by docking it at random sites. It then tried 64 changes to the lowest. Another learned potential relaxed 144 more starts. DFT relaxed 2 of the proposed structures.", "known_errors": ["Against 9 binding energies of H, O and small molecules on Ru, Rh and Ir, derived from measurements, the mean absolute error was 0.33 eV (29% of the mean size) in rev-vdW-DF2, 0.49 (43%) in r²SCAN+rVV10, 0.33 (29%) in optB88-vdW and 0.29 (25%) in RPBE. In rev-vdW-DF2, all of them were too strong. RPBE's error is mostly that of NH₃ and two alkanes, which it binds too weakly or not at all. In rev-vdW-DF2, 7 differences between them of over 0.2 eV (0.61 on average) were 25% off, and 100% had the right sign. So rev-vdW-DF2 missed our pass mark (0.2 eV and 25%, with differences under 50% off and 85% right in sign). Trends between faces are barely tested. No measured case had a halogen, a precursor or a large ligand, or was on Mo or a compound.", "A random 75 early fragments were searched again, about three times as hard and from another seed. In rev-vdW-DF2 that found a state over 0.1 eV lower (3% of a mean formation energy) in 6 of them, by at most 0.8 eV. The larger ones among them had had about 50 to 65 starts on PET-MAD, where later ones have 112."], "formation_energy_eV": {"reaction": "4 CH4(g) → CH3C(C)CH3* + 5 H2(g)", "rev-vdW-DF2": 2.83, "r²SCAN+rVV10": 3.25, "optB88-vdW": 2.81, "RPBE": 4.18, "range": "1.37 eV, 42% of their mean size (0.44 eV without RPBE)", "signs": "agree"}, "in_rev-vdW-DF2": {"bonded": "C to 3 Ni; C to 1 Ni", "bonds_to_the_slab_Å": {"C1–Ni(s)": [1.85, 1.86, 1.9], "C2–Ni(s)": [2.34]}, "own_bonds_Å": {"C1–C2": 1.38, "C2–C3": 1.51, "C2–C7": 1.51}, "bader_charge_e": -0.34, "bader_charges_e": {"C1": -0.45, "C2": -0.03, "C3": 0.02, "C7": 0.02}, "work_function_eV": {"clean": 5.33, "with_it": 4.53}, "d_band_centre_of_the_bonded_atoms_when_clean_eV": -1.46, "moment_of_the_cell_μB": {"clean": 41.45, "with_it": 40.15}, "largest_move_of_a_slab_atom_Å": 0.14, "wavenumbers_cm-1": "71 83 112 184 206 232 263 355 415 516 553 829 916 937 1030 1042 1159 1335 1342 1385 1399 1407 1420 1467 2905 2909 2967 2968 2994 2994", "poses_and_their_eV_above_it_on_the_structures_mesh": [["C to 3 Ni; C to 1 Ni", 0.0], ["C to 3 Ni", 0.03]], "structure_Å": "C1 0.00 0.00 1.25; C2 0.73 0.41 2.35; C3 0.41 1.69 3.08; H4 -0.28 2.33 2.51; H5 -0.06 1.45 4.05; H6 1.33 2.26 3.30; C7 1.67 -0.51 3.08; H8 2.63 -0.01 3.29; H9 1.87 -1.43 2.51; H10 1.22 -0.79 4.05; Ni(s) -1.25 0.71 0.07; Ni(s) -0.01 -1.44 0.08; Ni(s) 1.31 0.76 0.11"}, "run_times": ["a search for a fragment's poses with the learned potential PET-MAD (74 atoms): 332 s on 16 vCPUs (AMD EPYC).", "relaxations with a learned potential, and not DFT (74 atoms): 20 s on one shared H100.", "rev-vdW-DF2 relaxation of a slab, 3 runs (64 to 74 atoms): 78 to 413 s each on 16 vCPUs (AMD EPYC, Intel Xeon).", "rev-vdW-DF2 single point on a slab, with a search for lower electronic states, 4 runs (64 to 74 atoms): 145 to 214 s each on 16 vCPUs (AMD EPYC, Intel Xeon).", "r²SCAN+rVV10 single point on a slab, with a search for lower electronic states, 2 runs (64 to 74 atoms): 409 to 550 s each on 16 vCPUs (AMD EPYC, Intel Xeon).", "optB88-vdW single point on a slab, with a search for lower electronic states, 2 runs (64 to 74 atoms): 158 to 173 s each on 16 vCPUs (AMD EPYC).", "RPBE single point on a slab, with a search for lower electronic states, 2 runs (64 to 74 atoms): 228 to 316 s each on 16 vCPUs (Intel Xeon).", "rev-vdW-DF2 force constants of an adsorbate by finite differences in the DFT code, 2 runs (74 atoms): 805 to 855 s each on 16 vCPUs (Intel Xeon)."]}